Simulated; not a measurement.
{"material": "amorphous Al₇₃Ge₂₇ oxide", "nominal_atomic_percent": {"Al": 27.7, "Ge": 10.25, "O": 62.05}, "how_its_cells_were_made": "The learned potential PET-MAD-S 1.6 cooled 6 melts of about 101 atoms (starting temperature 3200 to 3800 K) at 71 to 84 K/ps, with its pressure corrected to DFT's, to 45% of their starting temperature, and then to 300 K in a few ps. VASP, in r²SCAN+rVV10 without spin, then relaxed each glass's atoms and volume at 0 K. Springs kept the hot anions from pairing. So fast a quench leaves more disorder than a real glass has, and the composition may really crystallise or unmix.", "cell": "Number 3 of 6. One cell's values scatter about the glass's.", "atoms_in_the_cell": {"Al": 28, "Ge": 11, "O": 64}, "structure": {"method": "A learned potential's quench, last relaxed in r²SCAN+rVV10 by our DFT code.", "cubic_cell_side_angstrom": 10.562, "positions_angstrom": {"Al": [[1.6, 4.78, 8.31], [0.85, 5.94, 0.68], [7.56, 4.13, 4.93], [3.72, 4.53, 0.99], [0.92, 7.52, 7.5], [1.14, 6.74, 4.12], [9.42, 6.99, 9.16], [6.48, 8.71, 1.92], [4.53, 1.85, 10.1], [0.58, 3.28, 0.92], [9.62, 7.92, 2.08], [4.11, 7.72, 3.47], [9.1, 10.43, 1.14], [8.22, 8.17, 6.72], [7.14, 5.58, 7.77], [9.67, 10.14, 8.47], [3.31, 9.69, 8.56], [9.83, 5.43, 6.27], [3.11, 8.36, 6.02], [4.67, 5.22, 9.17], [6.36, 7.21, 4.96], [0.79, 8.56, 10.46], [7.19, 10.23, 4.22], [3.72, 7.72, 0.37], [4.2, 0.02, 2.6], [8.31, 4.57, 0.02], [7.11, 0.14, 7.1], [7.09, 5.69, 2.64]], "Ge": [[1.28, 9.75, 3.58], [3.5, 4.63, 4.04], [7.63, 1.59, 9.55], [9.84, 4.93, 2.97], [5.25, 3.5, 6.43], [9.7, 1.71, 3.6], [1.05, 3.17, 5.58], [4.46, 0.7, 5.72], [1.67, 1.79, 8.27], [2.2, 0.49, 0.69], [6.24, 8.25, 9.16]], "O": [[5.98, 7.32, 2.97], [2.72, 8.96, 4.3], [8.26, 9.14, 2.12], [10.36, 5.59, 4.61], [10.55, 8.6, 8.82], [0.27, 8.29, 3.5], [7.58, 1.62, 7.83], [8.44, 2.9, 10.21], [0.48, 0.57, 8.26], [4.25, 6.04, 0.27], [10.0, 2.77, 5.09], [0.71, 4.51, 6.75], [6.09, 1.16, 10.17], [3.22, 1.08, 9.0], [2.32, 10.35, 2.29], [6.15, 0.18, 5.62], [8.06, 8.03, 8.65], [6.57, 8.39, 0.28], [8.73, 0.14, 9.94], [1.02, 1.66, 0.51], [9.23, 1.35, 1.94], [3.62, 10.04, 6.69], [6.4, 2.94, 5.29], [0.01, 9.47, 1.19], [6.13, 9.57, 7.99], [1.62, 7.22, 5.81], [4.65, 7.76, 5.19], [4.51, 2.0, 6.91], [4.43, 3.59, 10.21], [0.61, 6.18, 8.79], [0.54, 0.62, 4.14], [1.97, 7.35, 0.42], [5.85, 4.3, 7.88], [2.03, 3.74, 4.27], [3.89, 1.03, 1.03], [2.11, 9.74, 10.1], [5.89, 6.52, 8.81], [1.96, 4.48, 0.79], [4.19, 4.67, 5.63], [1.97, 2.07, 6.55], [5.95, 10.13, 2.89], [0.64, 6.08, 2.45], [2.44, 8.36, 7.75], [4.36, 8.65, 9.56], [9.75, 7.11, 6.89], [3.22, 5.23, 8.26], [7.0, 6.89, 6.58], [7.55, 8.61, 4.95], [8.34, 0.9, 4.35], [2.95, 6.33, 3.63], [1.24, 3.25, 9.08], [8.71, 9.88, 7.0], [4.12, 8.63, 1.91], [4.31, 4.17, 2.59], [8.28, 4.69, 6.45], [0.08, 3.3, 2.65], [8.3, 4.07, 3.33], [10.03, 4.68, 0.61], [10.01, 7.23, 0.34], [8.43, 5.49, 9.05], [6.61, 5.53, 4.37], [7.03, 5.09, 1.03], [3.92, 0.93, 4.11], [8.72, 6.47, 2.65]]}}, "density": {"method": "The volume that VASP's r²SCAN+rVV10 gave after the learned potential's quench.", "known_error": "It was 4% from the measured density (root mean square) in 45 oxide glasses and dense films.", "g_per_cm3": 3.63}, "thermal_conductivity": {"method": "Calculated by the harmonic theory of Allen and Feldman, in r²SCAN+rVV10 without spin, by our plane-wave PAW DFT code. That relaxed the cell's atoms again at its volume, to 0.003 eV/Å, and found its force constants by perturbation theory, at 500 eV and Γ. They were interpolated to 4×4×4 wavevectors, with the long-ranged forces of the Born charges. A mode's diffusivity sums its couplings to the others by the heat flux, and we gave that sum's delta function a Gaussian's standard deviation of 1.4 meV, which is four spacings of the lower half of the modes. The modes have Bose–Einstein statistics, and the structure is frozen at every temperature. Anharmonicity, the long free paths of sound waves, any electrons' heat and a film's interfaces are left out.", "known_error": "It usually reads low, and it failed its check on films. For about 55 bulk oxide glasses at room temperature, it gave a median 0.8 of the measured value, and 0.65 to 1.1 for eight in ten. About a quarter of those were measured as diffusivities, which we multiplied by our own heat capacities. For 19 oxide and nitride films the median was 0.8 too, but that range was 0.5 to 1.6, and it predicted the changes between one laboratory's films no better than assuming none. In–Zn and In–Ga–Zn oxides read 0.45 to 0.75, and no oxide of Hf or Zr could be checked. Other temperatures are nearly unchecked, and the cold values can be much lower still, as Si₃N₄'s was at 100 K.", "at_300_k_w_per_m_k": 1.09, "along_x_y_and_z_at_300_k_w_per_m_k": [1.1, 0.989, 1.17], "by_temperature_w_per_m_k": {"100 K": 0.465, "150 K": 0.697, "200 K": 0.869, "250 K": 0.994, "300 K": 1.09, "400 K": 1.2, "500 K": 1.27, "600 K": 1.31}}, "dielectric_response": {"method": "Perturbation theory in r²SCAN+rVV10 by our DFT code, on a shifted 2×2×2 mesh, with the ions' part from the harmonic modes at Γ. One soft mode can dominate that part in a cell.", "known_error": "These weren't themselves checked against measurements. In 356 oxide cells both constants were a median 2% above those of a method in VASP, whose static constant erred by about 25% against measured oxides. That one was 1.6 to 1.8 times too high for five of nine films with much La or Zr, and only 0.4 to 0.6 of the four highest measured constants, those of Nb₂O₅, SrTa₂O₆, LaLuO₃ and a bismuth borate.", "electronic_dielectric_constant": 2.91, "static_dielectric_constant": 9.48, "mean_born_charges_e": {"Al": 2.82, "Ge": 3.4, "O": -1.82}}, "run_times": ["r²SCAN+rVV10 relaxation, perturbation theory with a field and Allen–Feldman sums in our DFT code (103 atoms): 421 s on 16 vCPUs (AMD EPYC)."]}